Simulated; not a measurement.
{"formula": "YIr2Ge2", "space_group": "I4/mmm", "property": "plasma frequency and Fermi velocity", "method": {"name": "r²SCAN", "program": "The DFT code and BoltzTraP2 26.3.1", "known_error": "In our tests on 28 metals, its plasma frequencies missed the measured ones by 13% in the median and were mostly too high, most of all in the magnets Fe and FeSn, at 1.7 and 2.6 times the measured."}, "notes": ["BoltzTraP2 interpolated the bands from 210 irreducible k-points. The sums over the Fermi surface are at 300 K, without spin–orbit coupling. The plasma frequency is Drude's, unscreened. All electrons are taken to have one mean free path λ, which isn't calculated. Correlations that make electrons heavier are left out."], "structure": {"cell": {"a": 4.135, "c": 10.256}, "sites": [["Y", "2a", 0, 0, 0], ["Ir", "4d", 0, 0.5, 0.25], ["Ge", "4e", 0, 0, 0.3787]], "relaxed_in": "r²SCAN", "starting_structure": "a calculated one from the Alexandria database"}, "values": {"plasma_frequency_eV": 4.34, "rms_fermi_velocity_1e5_m_per_s": 6.01, "resistivity_times_mean_free_path_1e-16_ohm_m2": 17.9, "lowest_plasma_frequency_eV": 3.58, "highest_plasma_frequency_eV": 5.54, "resistivity_times_mean_free_path_along_best_axis_1e-16_ohm_m2": 12.0, "resistivity_times_mean_free_path_along_worst_axis_1e-16_ohm_m2": 23.9}, "ground_state": {"method": "r²SCAN", "program": "dft", "energy_above_hull_meV_per_atom": 12, "magnetic_order": "none"}, "notes_on_the_results": {"notes": ["The plasma frequency is 3.58 eV in the ab plane and 5.54 along c, with a root mean square of 4.34. On their own k-mesh, these sums have 0.35 states per eV and atom at the Fermi level.", "The resistivity times λ is 23.9 × 10⁻¹⁶ Ω m² in the ab plane and 12.0 along c, with a harmonic mean of 17.9."]}, "run_times": {"this_property": ["r²SCAN single point with band energies, 3 runs (5 atoms, 512 k-points): from 9 s (bands at 89 k-points) to 15 s (bands at 320 k-points) on 4 vCPUs (AMD EPYC), summing to 37 s.", "BoltzTraP2, band interpolation and Boltzmann transport, 2 runs (5 atoms, 3 bands): 7 s (89 irreducible k-points) and 7 s (210 irreducible k-points) on 4 vCPUs (Intel Xeon).", "Together these used 3.4 vCPU-minutes."]}}